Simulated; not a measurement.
{"formula": "Ba2TiO4", "space_group": "P2_1/c", "property": "point defect", "of": {"defect": "K on Ba's site", "site": ["Ba", "4e", 0.3069, 0.1594, 0.0743]}, "method": {"name": "HSE06 supercell at one k-point, with the atoms relaxed from where r²SCAN left them after a search in PBEsol, and corrected for its size, with r²SCAN's changes of energy in a larger supercell of 112 atoms", "program": "VASP 6.6.1, with our DFT code for the band gap and the permittivities, and pydefect 0.10.1 for the correction", "known_error": "Only two deep acceptors' levels were checked, which were 0.06 and 0.13 eV deeper than measured; it binds localised holes less deeply than our study in r²SCAN, by up to 2 eV in the widest gaps; those tests had no larger supercell and no relaxation in the hybrid."}, "notes": ["This K has no valence electron left to give once the defect's charge is −1, so at +1 the further holes are on the host's atoms. Only the nearest neighbours are listed, so longer bonds may be left out. An element's sites are numbered in the order in which the structure lists them.", "In such a compound of Ti, HSE06's gap may be too wide as well as too narrow, and the levels' depths err with it.", "The remaining notes are on the crystal's structure and ground state.", "In a wide-gap oxide of Ti, V, Nb, Ta, Mo or W, the gap in r²SCAN is typically 0 to 15% below the measured edge of absorption, by our tests."], "caution": "Some of these results are doubtful; see the notes after them.", "structure": {"cell": {"a": 6.148, "b": 7.682, "c": 11.873, "beta": 117.45}, "sites": [["Ba", "4e", 0.0251, -0.0011, 0.3007], ["Ba", "4e", 0.3069, 0.1594, 0.0743], ["Ti", "4e", 0.3434, 0.72, 0.0828], ["O", "4e", 0.1424, 0.6755, 0.6375], ["O", "4e", 0.2591, 0.6813, 0.4281], ["O", "4e", 0.2791, 0.0091, 0.5655], ["O", "4e", 0.3336, 0.2397, 0.8116]], "relaxed_in": "r²SCAN", "starting_structure": "a measured one from the Crystallography Open Database"}, "values": {"host_band_gap_eV": 5.76, "stable_charges": [1, -1], "further_charges_may_be_stable": true, "transition_levels": [{"charges": "+1/-1", "above_valence_band_eV": 1.04, "below_conduction_band_eV": 4.72}]}, "ground_state": {"method": "r²SCAN", "program": "our DFT code", "energy_above_hull_meV_per_atom": 0, "magnetic_order": "none"}, "notes_on_the_results": {"notes": ["Charges from +3 to −1 were calculated, in a supercell of 56 atoms whose images lie 9.8 Å apart. There, at one mean-value k-point, away from Γ, VASP relaxed 69 defect structures with PBEsol, and then, with r²SCAN, the best at each charge that the defect held. A relaxation stops, often at its first step in the second functional, once it is predicted to gain under 4 meV more in the first or 8 meV in the second, and that gain is counted. One that runs out of steps may have up to 50 meV left. The size correction (after Kumagai and Oba) uses a static permittivity of 13.0 to 16.5 by axis. Each of two sites of Ba had its own search through the charges. The numbers here are for the site Ba2, on which the defect costs least in r²SCAN, to within 0.05 eV, at a charge of 0.", "VASP then relaxed the perfect cell and six of the defect's structures in HSE06, on the same lattice. The perfect cell's atoms moved by up to 0.03 Å, which gained 0.06 eV, and the defect's structures were given the same moves beforehand. The valence-band top is the perfect cell's highest level, moved by r²SCAN's step from its k-point to the true top. The gap of 5.76 eV is HSE06's by our DFT code on r²SCAN's structure, plus the 0.03 eV by which relaxing widened it at the cell's k-point.", "With r²SCAN, VASP also relaxed the states that are stable or nearly so in a larger supercell, of 112 atoms whose images lie 13.1 Å apart, and corrected them likewise. That changed their energies by +0.05 eV at +1, −0.03 eV at 0 and −0.01 eV at −1. HSE06 wasn't run in that cell, and its energies at those charges are given the same changes.", "As the Fermi level rises through the gap, the defect's charge goes from +1 to −1. (+1/−1) lies 1.04 eV above the valence-band top and 4.72 eV below the conduction-band bottom. It takes more than one electron at once (negative U), and there the charge 0 lies 0.20 eV higher.", "Counting from the valence-band top, the study from r²SCAN's energies, in HSE06's gap of 5.73 eV on r²SCAN's structure, has (+1/0) unsettled at 0.67 eV; (0/−1) at 1.10 eV. That study's energy at a charge of 0 isn't plain r²SCAN's, whose self-interaction tends to spread a carrier. The trapped hole's energy is taken from its orbital, as calculated in the same structure without that carrier.", "At a charge of −1, it has 6 O at 2.62 to 3.13 Å, where Ba had 6 O at 2.55 to 3.09 Å. At a charge of +1, it has 4 O at 2.61 to 3.04 Å, where Ba had 6 O at 2.55 to 3.09 Å (of which 2 O are now 3.33 to 3.43 Å away), and one O atom has moved 1.6 Å off its site, and two O have formed a bond of 1.48 Å.", "At a charge of +3 and +2 the run of a structure that isn't among the stable ones in r²SCAN didn't finish soundly, and is left out.", "The defect's own relaxation in HSE06 gained 0.05 eV at +1, 0.02 eV at 0 and 0.02 eV at −1. With self-interaction taken out, the study in r²SCAN traps a hole 1.10 eV from the valence-band top, at a charge of 0. Methods can differ by half an eV or more on such a carrier, even on one structure.", "The following capture's numbers are only for information, and aren't settled, since one of its two states isn't counted as stable. At a charge of 0 the defect can capture an electron from the conduction-band bottom, which frees 4.92 eV. The atoms then move, by 3.9 amu^½ Å in mass-weighted distance, and give 1.54 eV to phonons, so the emission peaks at 3.38 eV. Of that relaxation, 0.36 eV is the correction for the cell's size, mostly for the ions' polarisation beyond it. The motion and its forces are only those within the cell. By the forces that set off that motion, the phonons' mean energy is 61 meV, and so the Huang–Rhys factor is 25. That makes the band 0.72 eV wide at half its height in the cold, and 0.79 eV at 300 K. The two states' parabolas cross 1.9 eV up, which is the classical barrier to capture without light. Any error in HSE06's gap passes into these energies. This capture is at the level (0/−1), 0.84 eV above the valence-band top and 4.92 eV below the conduction-band bottom. That isn't among the levels above, since the state at a charge of 0 misses being stable by 0.20 eV where it comes nearest. In that state, with one unpaired electron and 87% of the atoms' spin on two O, it has 6 O at 2.67 to 3.15 Å, where Ba had 6 O at 2.55 to 3.09 Å.", "At a charge of +3 and +1 at least one starting structure didn't settle, or rearranged the whole cell, and is left out.", "The levels on the other site are only for information, and are from r²SCAN's energies in the first supercell, counted from HSE06's valence-band top. On Ba1 it costs 0.44 eV more in mid-gap, and has (+1/−1) at 1.06 eV."]}, "run_times": {"this_property": ["Our DFT code, r²SCAN single point (28 atoms, 24 k-points): 14 s on 4 vCPUs (AMD EPYC).", "Our DFT code, HSE06 single point with band energies (28 atoms, 12 k-points, bands at 7 k-points): 4.8 min on 16 vCPUs (AMD EPYC).", "Our DFT code, r²SCAN single point with band energies (28 atoms, 40 k-points, bands at 4 k-points): 10 s on 16 vCPUs (AMD EPYC).", "Our DFT code, r²SCAN DFPT Γ-point phonons, permittivity and Born charges with their ground state (28 atoms, 24 k-points, further k-points of its own for the field's response): 1.8 min on 16 vCPUs (AMD EPYC).", "pydefect, finite-size charge corrections, 85 runs: 2 to 4 s each on 4 vCPUs, summing to 3.1 min.", "Its runs, timed or not, include those on the perfect crystal, and the semilocal search for the defect's structures."]}}